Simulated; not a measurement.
{"material": "amorphous SiO₂/largely crystalline HfO₂ with an oxide layer of 75% Be and 25% Ta", "family": "dipole layers between amorphous silica and largely crystalline hafnia", "design": {"dopant": "Be", "codopant": "Ta", "share": 25}, "added_cations_1e14_per_cm2": {"Be": 5.44, "Ta": 1.81}, "method": "Learned potentials made this structure. NEP89 quenched the two films, and PET-MAD relaxed them, and then, with every mass set to 25 u, melted the middle of the stack at 5000 K, held it at 3200 K for 4.5 ps, cooled it to 1400 K in 9 ps and then to 100 K, and relaxed it. r²SCAN at 500 eV (PAW, Γ point, dipole correction) then relaxed it for up to 12 steps, towards 0.12 eV/Å. Atoms tagged 0 stayed where the potentials put them, and those tagged 2 moved as one body. The undoped stacks' and crystalline oxides' values were calculated beforehand in the DFT code, with the same PAW files. A threshold shift is the vacuum step of a blank, which is the same stack with a layer of HfO₂, less this stack's.", "check_against_measurements": "This method missed its check: for six elements, differences between mean shifts were 0.32 V off, where 0.25 was allowed and predicting no change gives 0.44. That supports a large change's direction, and not its size. The other quantities are unchecked. No measured shift was compared for Be.", "limits": "There is no silicon channel, gate metal or fixed charge, and the layer was put at the interface by hand. The potentials have no explicit long-range electrostatics. PET-MAD's energies favour large dipoles more than r²SCAN's do, so it probably exaggerates differences between layers. The slab's free faces can set its gap. The melt's height is fixed by an assumed volume for each oxide, which the added thickness mostly repeats.", "note": "This is one small glass. Its step scatters from glass to glass by 0.6 to 1.2 V, depending on the layer, so only the mean of many is a prediction. A state's shares are as the DFT code divides it among the atoms, and another division would give other shares.", "zero_of_the_shifts": "The blank only adds HfO₂ to HfO₂, which should shift nothing, yet its vacuum step lies 0.26 ± 0.05 V from that of the stack with no layer, for an unknown cause. So the zero of these shifts is unsure by about that much, and those from the blank were mostly more negative than the measured ones.", "threshold_shift_of_all_cells_V": {"mean": 0.172, "standard_error": 0.075, "cells": 128, "mean_from_the_stack_with_no_layer": 0.437}, "r2SCAN": {"vacuum_step_hafnia_less_silica_eV": -2.563, "slab_gap_eV": 3.371, "highest_filled_state_shares": {"O": 0.95, "Si": 0.03, "Hf": 0.0, "Ta": 0.0, "Be": 0.02}, "lowest_empty_state_shares": {"O": 0.37, "Si": 0.0, "Hf": 0.15, "Ta": 0.48, "Be": 0.0}, "threshold_shift_V": 0.772, "largest_force_left_eV_per_angstrom": 0.532, "dopants": {"Be": {"effective_coordination_number": 3.12, "oxygen_bond_angstrom": 1.579, "share_of_its_oxygens_on_Si": 0.47, "share_of_its_oxygens_on_Hf": 0.68}, "Ta": {"effective_coordination_number": 5.51, "oxygen_bond_angstrom": 1.965, "share_of_its_oxygens_on_Si": 0.08, "share_of_its_oxygens_on_Hf": 0.83}}, "Si_O_Si_bridges": 42, "oxygens_on_one_Si": 12, "O_O_bonds": 0}, "structure_from_the_learned_potentials": {"cell_angstrom": [10.5, 10.5, 28.0], "elements": "O O Si O Si O Si O O O O Si O Si O O Si O O O O O O Si O O O O Si O O O Si Si Si O O Si O O Si O Si O O Si Si O O Si O Si Si O Si Si O O O O O O O O O O O Si O O Si Si Hf O O Hf O Hf Hf O O O O O O Hf O Hf O O O O O Hf Hf O Hf Hf O O Hf Hf O O Hf Hf Hf O O Hf O Hf O O O O O O Hf Hf O O O Hf O Hf O O O O O O O O O O O O Hf O O O Hf Hf O Ta O O Be O Be O Be Ta O Be O Be O O O Be O", "tags": "1110001100010010101011111100111101111010010011000101000010111001101101012222221122122222112122221221112112112121112222121212112111211111211211211111111111111111111", "positions_angstrom": [[6.619, 5.344, 10.482], [3.466, 5.572, 9.903], [8.55, 6.633, 14.044], [10.055, 2.446, 9.04], [4.059, 4.326, 6.09], [10.076, 6.903, 7.881], [2.381, 6.39, 10.768], [10.068, 9.817, 13.685], [9.13, 8.247, 6.003], [6.52, 6.773, 7.845], [8.006, 0.011, 5.935], [4.265, 8.714, 10.76], [5.602, 4.932, 6.024], [1.937, 6.441, 5.782], [1.287, 7.105, 9.797], [5.473, 0.71, 6.672], [6.676, 5.474, 12.108], [7.048, 4.171, 8.076], [5.347, 6.076, 12.795], [9.766, 10.467, 7.788], [8.851, 0.278, 10.182], [5.524, 8.084, 9.964], [3.501, 9.659, 9.658], [3.032, 0.703, 9.523], [4.959, 3.505, 9.49], [0.691, 4.943, 16.11], [3.003, 5.303, 5.244], [2.064, 6.485, 7.407], [8.455, 9.518, 13.818], [6.924, 4.006, 12.746], [2.153, 3.373, 9.352], [6.475, 4.316, 17.78], [3.913, 1.186, 6.516], [8.796, 9.314, 10.895], [6.521, 3.956, 9.6], [4.555, 9.544, 12.153], [1.873, 5.416, 11.966], [9.46, 9.825, 6.298], [8.084, 8.171, 9.92], [7.665, 1.368, 8.129], [1.809, 9.397, 6.039], [10.273, 8.889, 11.339], [6.841, 5.403, 7.021], [6.835, 9.361, 8.048], [7.902, 9.589, 12.305], [0.917, 2.494, 9.942], [6.793, 7.977, 8.903], [0.389, 10.054, 5.514], [3.007, 0.001, 5.807], [3.524, 9.974, 13.345], [3.948, 2.685, 5.798], [3.52, 4.184, 9.121], [1.074, 7.456, 8.242], [0.328, 6.162, 5.477], [9.141, 1.09, 8.804], [9.542, 6.713, 6.355], [3.872, 1.44, 10.715], [3.537, 4.511, 7.57], [7.404, 2.882, 10.436], [8.614, 2.041, 12.794], [0.547, 3.09, 11.344], [3.166, 1.264, 7.962], [1.465, 8.93, 7.602], [4.037, 3.519, 12.397], [3.254, 7.605, 11.36], [2.218, 7.992, 5.277], [8.327, 10.394, 15.27], [7.32, 2.584, 12.055], [8.254, 5.712, 6.242], [1.479, 0.949, 9.923], [6.946, 0.243, 7.178], [4.434, 2.0, 12.122], [9.835, 8.817, 22.319], [2.831, 2.32, 20.75], [8.08, 4.724, 22.746], [8.084, 0.91, 21.23], [9.829, 2.322, 20.747], [4.582, 0.91, 21.234], [4.555, 5.279, 17.358], [8.076, 1.29, 18.995], [2.832, 7.568, 20.734], [1.083, 9.962, 22.751], [8.168, 9.037, 18.455], [8.086, 9.966, 22.752], [9.833, 5.041, 20.931], [6.334, 8.819, 22.323], [6.332, 10.295, 20.941], [1.085, 6.156, 21.214], [4.145, 3.561, 18.303], [4.984, 5.241, 15.353], [4.58, 9.966, 22.756], [2.884, 3.53, 14.844], [9.838, 7.568, 20.731], [2.834, 3.573, 22.332], [6.332, 3.577, 22.327], [8.081, 2.28, 22.703], [3.777, 5.13, 13.616], [9.831, 3.574, 22.329], [9.834, 10.295, 20.935], [6.254, 6.72, 16.944], [4.301, 10.174, 16.659], [8.22, 5.397, 17.291], [4.584, 2.278, 22.707], [6.008, 1.647, 12.256], [6.233, 7.963, 18.529], [1.083, 0.909, 21.229], [2.891, 1.954, 18.272], [1.001, 6.438, 19.147], [1.083, 7.52, 22.689], [9.871, 7.743, 18.681], [1.083, 4.718, 22.747], [1.076, 6.826, 15.491], [2.564, 6.498, 14.317], [4.338, 8.793, 18.29], [6.333, 5.042, 20.926], [8.086, 7.526, 22.685], [6.328, 2.321, 20.747], [2.835, 5.038, 20.933], [2.658, 7.612, 18.675], [8.084, 6.159, 21.212], [4.0, 9.522, 14.851], [4.584, 4.722, 22.747], [8.038, 6.47, 19.04], [2.833, 8.817, 22.322], [6.792, 1.574, 16.941], [9.967, 2.191, 18.568], [1.079, 2.275, 22.704], [4.642, 6.423, 19.08], [1.192, 2.735, 17.394], [2.883, 6.465, 17.076], [6.335, 7.571, 20.733], [0.275, 3.78, 13.644], [9.636, 6.826, 16.976], [1.816, 1.319, 15.083], [4.05, 1.636, 16.362], [9.154, 3.831, 17.968], [4.587, 7.525, 22.685], [2.473, 0.052, 17.471], [6.126, 2.512, 18.585], [2.833, 10.293, 20.938], [0.943, 8.798, 15.962], [4.68, 1.102, 19.02], [4.584, 6.157, 21.212], [0.332, 0.092, 15.395], [1.994, 9.669, 13.044], [1.027, 3.296, 15.386], [8.004, 6.306, 12.562], [1.022, 8.908, 18.767], [0.593, 9.383, 12.494], [3.772, 1.162, 13.442], [6.264, 6.07, 15.461], [9.966, 0.404, 17.351], [3.288, 1.929, 14.922], [7.881, 0.076, 17.156], [6.28, 9.524, 17.011], [1.151, 10.312, 18.234], [1.128, 1.083, 19.209], [9.642, 2.639, 13.695], [9.933, 2.115, 15.185], [10.131, 6.661, 14.132], [7.964, 8.104, 14.441], [0.903, 4.212, 12.247], [7.767, 5.669, 15.181]]}, "structure_after_r2SCAN": {"cell_angstrom": [10.5, 10.5, 28.0], "elements": "O O Si O Si O Si O O O O Si O Si O O Si O O O O O O Si O O O O Si O O O Si Si Si O O Si O O Si O Si O O Si Si O O Si O Si Si O Si Si O O O O O O O O O O O Si O O Si Si Hf O O Hf O Hf Hf O O O O O O Hf O Hf O O O O O Hf Hf O Hf Hf O O Hf Hf O O Hf Hf Hf O O Hf O Hf O O O O O O Hf Hf O O O Hf O Hf O O O O O O O O O O O O Hf O O O Hf Hf O Ta O O Be O Be O Be Ta O Be O Be O O O Be O", "tags": "1110001100010010101011111100111101111010010011000101000010111001101101012222221122122222112122221221112112112121112222121212112111211111211211211111111111111111111", "positions_angstrom": [[6.485, 5.324, 10.484], [3.441, 5.523, 9.902], [8.6, 6.679, 13.84], [10.055, 2.446, 9.04], [4.059, 4.326, 6.09], [10.076, 6.903, 7.881], [2.362, 6.374, 10.731], [10.002, 9.88, 13.563], [9.13, 8.247, 6.003], [6.52, 6.773, 7.845], [8.006, 0.011, 5.935], [4.262, 8.685, 10.762], [5.602, 4.932, 6.024], [1.937, 6.441, 5.782], [1.299, 7.14, 9.8], [5.473, 0.71, 6.672], [6.762, 5.462, 12.082], [7.048, 4.171, 8.076], [5.591, 6.118, 13.032], [9.766, 10.467, 7.788], [8.857, 0.281, 10.168], [5.548, 8.089, 9.992], [3.459, 9.592, 9.66], [3.01, 0.642, 9.482], [4.937, 3.448, 9.444], [0.73, 5.083, 15.882], [3.003, 5.303, 5.244], [2.064, 6.485, 7.407], [8.389, 9.562, 13.662], [7.038, 3.985, 12.69], [2.126, 3.345, 9.319], [6.385, 4.314, 17.45], [3.913, 1.186, 6.516], [8.805, 9.291, 10.808], [6.476, 3.948, 9.57], [4.5, 9.559, 12.134], [1.801, 5.398, 11.91], [9.46, 9.825, 6.298], [8.122, 8.136, 9.852], [7.665, 1.368, 8.129], [1.809, 9.397, 6.039], [10.282, 8.886, 11.267], [6.841, 5.403, 7.021], [6.835, 9.361, 8.048], [7.843, 9.558, 12.158], [0.925, 2.438, 9.926], [6.793, 7.977, 8.903], [0.389, 10.054, 5.514], [3.007, 0.001, 5.807], [3.487, 10.085, 13.296], [3.948, 2.685, 5.798], [3.501, 4.14, 9.103], [1.074, 7.456, 8.242], [0.328, 6.162, 5.477], [9.141, 1.09, 8.804], [9.542, 6.713, 6.355], [3.851, 1.419, 10.635], [3.537, 4.511, 7.57], [7.399, 2.887, 10.371], [8.576, 1.921, 12.684], [0.639, 2.972, 11.376], [3.166, 1.264, 7.962], [1.465, 8.93, 7.602], [4.143, 3.618, 12.186], [3.325, 7.502, 11.384], [2.218, 7.992, 5.277], [8.142, 10.494, 15.029], [7.311, 2.548, 11.968], [8.254, 5.712, 6.242], [1.46, 0.888, 9.884], [6.946, 0.243, 7.178], [4.426, 2.059, 11.988], [9.714, 8.937, 21.982], [2.711, 2.439, 20.414], [7.96, 4.843, 22.409], [7.963, 1.029, 20.894], [9.709, 2.442, 20.411], [4.462, 1.029, 20.897], [4.471, 5.352, 17.084], [7.914, 1.434, 18.575], [2.711, 7.687, 20.397], [0.962, 10.081, 22.414], [8.101, 9.14, 18.216], [7.966, 10.086, 22.415], [9.713, 5.16, 20.595], [6.213, 8.938, 21.986], [6.211, 10.414, 20.605], [0.964, 6.275, 20.877], [4.057, 3.692, 18.147], [4.854, 5.071, 15.139], [4.459, 10.085, 22.42], [2.697, 3.662, 14.456], [9.718, 7.688, 20.395], [2.713, 3.693, 21.995], [6.212, 3.696, 21.99], [7.96, 2.4, 22.366], [3.73, 5.213, 13.395], [9.711, 3.694, 21.993], [9.714, 10.414, 20.599], [6.127, 6.693, 16.557], [4.434, 10.471, 16.568], [8.075, 5.488, 16.947], [4.464, 2.398, 22.371], [5.977, 1.655, 12.168], [6.161, 7.951, 18.17], [0.963, 1.028, 20.893], [2.747, 2.122, 17.988], [0.929, 6.577, 18.802], [0.962, 7.639, 22.353], [9.829, 7.823, 18.338], [0.963, 4.837, 22.411], [1.127, 6.942, 15.269], [2.633, 6.676, 14.108], [4.329, 8.964, 18.077], [6.212, 5.161, 20.589], [7.965, 7.645, 22.348], [6.208, 2.44, 20.41], [2.714, 5.158, 20.597], [2.601, 7.864, 18.336], [7.963, 6.278, 20.875], [4.001, 9.745, 14.8], [4.464, 4.842, 22.411], [7.903, 6.566, 18.708], [2.712, 8.936, 21.985], [6.288, 1.313, 16.718], [9.844, 2.294, 18.198], [0.958, 2.394, 22.368], [4.58, 6.55, 18.769], [1.056, 2.875, 17.115], [2.837, 6.628, 16.814], [6.214, 7.691, 20.396], [-0.04, 3.924, 13.495], [9.516, 6.885, 16.665], [1.695, 1.484, 14.831], [3.835, 1.915, 16.159], [9.06, 3.95, 17.634], [4.466, 7.644, 22.348], [2.439, 0.156, 17.233], [5.973, 2.582, 18.272], [2.712, 10.412, 20.601], [0.876, 8.863, 15.886], [4.511, 1.186, 18.728], [4.463, 6.277, 20.876], [0.332, 0.164, 15.209], [1.941, 9.748, 13.042], [0.89, 3.426, 15.132], [8.117, 6.322, 12.341], [0.923, 9.061, 18.59], [0.559, 9.438, 12.42], [3.7, 1.28, 13.292], [6.109, 6.002, 14.921], [9.849, 0.448, 17.086], [3.156, 2.082, 14.692], [7.751, 0.064, 16.906], [6.272, 9.368, 16.645], [1.118, 10.42, 17.99], [1.0, 1.223, 18.892], [9.466, 2.671, 13.607], [9.814, 2.175, 15.073], [10.18, 6.756, 13.919], [8.002, 8.126, 14.292], [0.782, 4.222, 12.163], [7.724, 5.671, 14.872]]}, "run_times": ["melt and quench of 2 cells with the learned potential PET-MAD, 64 runs (163 atoms): 3,108 to 7,064 s each on 4 vCPUs (AMD EPYC).", "r²SCAN relaxation, 128 runs (163 atoms): 104 to 1,560 s each on 16 vCPUs (AMD EPYC, Intel Xeon).", "HSE06 single point, 4 runs (163 atoms): 369 to 661 s each on 16 vCPUs (AMD EPYC, Intel Xeon)."]}